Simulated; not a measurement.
{"formula": "Cs2TaF7", "space_group": "C2/c", "property": "Bader charges", "method": {"name": "r²SCAN, with Bader's analysis of the density", "program": "our DFT code", "known_error": "In our tests on over 100 crystals, our DFT code's and VASP's mean charges of an element differed by 0.01 e in the median, and by about 0.3 e at most, in perchlorates, where our DFT code's match a calculation with all the electrons."}, "notes": ["A Bader charge is not an oxidation state: in a salt it's usually smaller, and in an alloy it also counts how the atoms share the space.", "Our own script averages the atoms' charges, and gives any maximum of the density on a bond between two like atoms of a non-metal or metalloid to those atoms.", "The values leave out spin–orbit coupling.", "The remaining notes are on the crystal's structure and ground state.", "The gap of a halide in r²SCAN is typically 25 to 35% too narrow, by our tests."], "caution": "The crystal's structure or ground state is in some doubt; see the notes after the results.", "values": {"mean_charges_e": {"Cs": 0.94, "Ta": 3.29, "F": -0.74}, "mean_basin_volumes_Å3": {"Cs": 36.0, "Ta": 8.5, "F": 15.3}}, "structure": {"cell": {"a": 15.073, "b": 6.995, "c": 9.559, "beta": 131.72}, "sites": [["Cs", "8f", 0.1713, 0.0267, 0.2422], ["Ta", "4e", 0, 0.5568, 0.25], ["F", "4e", 0, 0.8455, 0.25], ["F", "8f", 0.0709, 0.3737, 1.0029], ["F", "8f", 0.0981, 0.3308, 0.3974], ["F", "8f", 0.1491, 0.3881, 0.81]], "relaxed_in": "r²SCAN", "starting_structure": "a calculated one from the Alexandria database"}, "ground_state": {"method": "r²SCAN", "program": "our DFT code", "energy_above_hull_meV_per_atom": 27, "magnetic_order": "none"}, "notes_on_the_results": {"notes": ["The remaining notes are on the crystal's structure and ground state.", "The crystal's relaxation moved far from the starting structure.", "The crystal lies 27 meV per atom above another structure of this formula, one built by analogy with a form of K₂TaF₇, in space group Pnma."]}, "run_times": {"this_property": ["Our DFT code, r²SCAN single point with Bader charges (20 atoms, 120 k-points): 16 s on 16 vCPUs (Intel Xeon)."]}}